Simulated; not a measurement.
{"formula": "Ba2MgIn2P4", "space_group": "C2/m", "property": "electric field gradients and quadrupole couplings", "method": {"name": "r²SCAN+rVV10", "program": "dft", "known_error": "In our tests on 74 crystals, 83 quadrupole couplings of various elements lay typically 10% from the measured ones, and within 25% four times in five, though small ones can be far off."}, "notes": ["The gradients are for atoms at rest. Vzz is the tensor's principal value of largest size. A coupling is the size of eQVzz/h, for the isotope's tabulated quadrupole moment Q (Stone, IAEA, INDC(NDS)-0833, 2021). A site's number counts its element's sites in the structure's order.", "Spin–orbit coupling is left out, which can move the gradients at and beside In. In our tests it moved some heavy elements' by next to nothing, and Bi's in Bi₂Se₃ by over half."], "caution": "The crystal's structure or ground state is in some doubt; see the notes after the results.", "values": {"sites": {"Ba": {"Vzz_1e21_V_per_m2": -3.22, "asymmetry": 0.54, "isotope": "137Ba", "quadrupole_coupling_size_MHz": 18.4, "highest_NQR_line_MHz": 9.62}, "Mg": {"Vzz_1e21_V_per_m2": 3.12, "asymmetry": 0.07, "isotope": "25Mg", "quadrupole_coupling_size_MHz": 15.0, "highest_NQR_line_MHz": 4.51}, "In": {"Vzz_1e21_V_per_m2": 12.2, "asymmetry": 0.79, "Vzz_axis": "towards a neighbouring P", "isotope": "115In", "quadrupole_coupling_size_MHz": 228, "highest_NQR_line_MHz": 36.0}, "P1": {"Vzz_1e21_V_per_m2": 1.8, "asymmetry": 0.56}, "P2": {"Vzz_1e21_V_per_m2": 6.63, "asymmetry": 0.32}}}, "structure": {"cell": {"a": 16.054, "b": 4.069, "c": 7.398, "beta": 107.67}, "sites": [["Ba", "4i", 0.1194, 0, 0.5413], ["Mg", "2a", 0, 0, 0], ["In", "4i", 0.3354, 0, 0.9997], ["P", "4i", 0.2212, 0, 0.2142], ["P", "4i", 0.4848, 0, 0.2342]], "relaxed_in": "r²SCAN+rVV10", "starting_structure": "a calculated one from the Alexandria database"}, "ground_state": {"method": "r²SCAN+rVV10", "program": "dft", "energy_above_hull_meV_per_atom": 71, "magnetic_order": "none"}, "notes_on_the_results": {"notes": ["By Löwdin's projections, In's p orbital along the axis of Vzz holds 0.56 electrons, and the two across it 0.63 each on average. These counts move charge from anions to cations, so they compare only between sites with like neighbours, and to about 0.03 electron. In our tests an imbalance of under 0.2 electron followed the gradient poorly.", "The remaining notes are on the crystal's structure and ground state.", "At its size, the gap in r²SCAN+rVV10 is typically 20 to 40% too narrow, by our tests, and can be under half the real one."]}, "run_times": {"this_property": ["r²SCAN+rVV10 single point with electric field gradients (9 atoms, 200 k-points): 8 s on 16 vCPUs (AMD EPYC).", "r²SCAN+rVV10 single point (9 atoms, 200 k-points): 11 s on 16 vCPUs (AMD EPYC).", "Together these used 5.1 vCPU-minutes."]}}